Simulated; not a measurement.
{"formula": "Ba2Ga6O11", "space_group": "Pnnm", "property": "point defect", "of": {"defect": "K on Ba's site", "site": ["Ba", "4g", 0.0335, 0.155, 0]}, "method": {"name": "DD-RSH-CAM supercell at one k-point, with the atoms held where r²SCAN left them after a search in PBEsol, and corrected for its size", "program": "VASP 6.6.1, with our DFT code for the band gap and the permittivities, and pydefect 0.10.1 for the correction", "known_error": "Four deep acceptors' levels were 0.4 to 1.2 eV deeper than measured."}, "notes": ["Charges from +1 to −1 were calculated, in a supercell of 152 atoms whose images lie 10.2 Å apart. There, at one mean-value k-point, away from Γ, VASP relaxed eleven defect structures with PBEsol, and then, with r²SCAN, the best at each charge that the defect held. A relaxation stops, often at its first step in the second functional, once it is predicted to gain under 4 meV more in the first or 8 meV in the second, and that gain is counted. One that runs out of steps may have up to 50 meV left. The size correction (after Kumagai and Oba) uses a static permittivity of 11.5 to 13.1 by axis. Of two sites it is on the one that is lowest at a charge of −1, by 0.02 eV in PBEsol. Its other charges were started only there, and on another site its levels may differ.", "This K has no valence electron left to give once the defect's charge is −1, so at +1 the further holes are on the host's atoms. Only the nearest neighbours are listed, so longer bonds may be left out.", "The remaining notes are on the crystal's structure and ground state.", "The gap in r²SCAN is typically 20 to 30% too narrow, by our tests."], "caution": "Some of these results are doubtful; see the notes after them.", "structure": {"cell": {"a": 5.096, "b": 22.998, "c": 8.805}, "sites": [["Ba", "4g", 0.0335, 0.155, 0], ["Ba", "4g", 0.3936, 0.6402, 0], ["Ga", "2a", 0, 0, 0], ["Ga", "2c", 0, 0.5, 0], ["Ga", "4e", 0, 0, 0.3328], ["Ga", "8h", 0.0103, 0.4272, 0.3207], ["Ga", "8h", 0.1137, 0.2868, 0.2058], ["O", "4g", 0.0605, 0.2989, 0], ["O", "4g", 0.3275, 0.0546, 0], ["O", "4g", 0.3279, 0.456, 0], ["O", "8h", 0.0063, 0.6529, 0.3208], ["O", "8h", 0.0278, 0.7835, 0.2632], ["O", "8h", 0.1442, 0.951, 0.1633], ["O", "8h", 0.1777, 0.548, 0.1576]], "relaxed_in": "r²SCAN", "starting_structure": "a calculated one from the Materials Project"}, "values": {"host_band_gap_eV": 6.27, "stable_charges": [1, 0, -1], "further_charges_may_be_stable": true, "transition_levels": [{"charges": "+1/0", "above_valence_band_eV": 0.86, "below_conduction_band_eV": 5.41}, {"charges": "0/-1", "above_valence_band_eV": 2.11, "below_conduction_band_eV": 4.17}]}, "ground_state": {"method": "r²SCAN", "program": "our DFT code", "energy_above_hull_meV_per_atom": 0, "magnetic_order": "none"}, "notes_on_the_results": {"notes": ["VASP then ran DD-RSH-CAM on three of the defect's structures and on the perfect cell, with the atoms held. Those are the states that were stable in r²SCAN or might become so, and the hybrid hasn't tested any other charge. The valence-band top is the perfect cell's highest level, moved by r²SCAN's step from its k-point to the true top, and the gap of 6.3 eV is DD-RSH-CAM's by our DFT code. DD-RSH-CAM's share of exact exchange falls from 100% at short range to 29% at long range, which is the inverse of the crystal's electronic permittivity, and is half way between at 0.3 Å.", "As the Fermi level rises through the gap, the defect's charge goes from +1 to 0, then −1. (+1/0) lies 0.86 eV above the valence-band top and 5.41 eV below the conduction-band bottom. (0/−1) lies 2.11 eV above the valence-band top and 4.17 eV below the conduction-band bottom.", "Counting from the valence-band top, the study from r²SCAN's energies, in HSE06's gap of 4.5 eV, has (0/−1) at 1.21 eV. That puts (0/−1) 3.32 eV below HSE06's conduction-band bottom. That study's energy at a charge of 0 isn't plain r²SCAN's, whose self-interaction tends to spread a carrier. The trapped hole's energy is taken from its orbital, as calculated in the same structure without that carrier.", "At a charge of −1, it has 10 O at 2.77 to 3.44 Å, where Ba had 10 O at 2.73 to 3.31 Å. At a charge of 0, with one unpaired electron and 87% of the atoms' spin on two O, it has 10 O at 2.75 to 3.38 Å, where Ba had 10 O at 2.73 to 3.31 Å. At a charge of +1, it has 9 O at 2.64 to 3.23 Å, where Ba had 10 O at 2.73 to 3.31 Å (of which 1 O is now 3.59 Å away), and one O atom has moved 1.6 Å off its site, and two O have formed a bond of 1.51 Å.", "At a charge of +1, DD-RSH-CAM leaves a force of 1.3 eV/Å, net of any in the perfect cell, on an atom, so that state might gain up to some tenths of an eV by relaxing. With self-interaction taken out, the study in r²SCAN traps a hole 1.21 eV from the valence-band top, at a charge of 0. Methods can differ by half an eV or more on such a carrier, even on one structure.", "No starting structure put a second hole into the first one's distortion, so a state with two may lie lower than any here, which would deepen its level or add one.", "In the study in r²SCAN, the last hole at a charge of +1 is bound hardly more deeply, if at all, than one that traps itself in the perfect crystal, which gains 0.99 eV with its self-interaction avoided. So it may belong or pass to the host, and that charge may not be stable. In our tests on nine oxides of Zn, Cd or main-group metals, DD-RSH-CAM's gap was always wider than the measured one, by 0.7 eV on average. So this gap may be too wide, and levels may lie nearer one edge or both than is given."]}, "run_times": {"this_property": ["Our DFT code, r²SCAN DFPT permittivity and Born charges with their ground state (76 atoms, 15 k-points, further k-points of its own for the field's response): 1.9 min on 16 vCPUs (AMD EPYC).", "Our DFT code, RPA@r²SCAN dielectric matrix at one q-point with its ground state (76 atoms, 2 k-points, 4,305 empty bands, 100 eV screening cutoff): 18 min on 16 vCPUs (Intel Xeon).", "Our DFT code, DD-RSH-CAM single point (76 atoms, 6 k-points): 14 min on 32 vCPUs (Intel Xeon).", "Our DFT code, DD-RSH-CAM's screened stand-in single point with band energies (76 atoms, 6 k-points, bands at 1 k-point): 8.8 min on 32 vCPUs (Intel Xeon).", "Our DFT code, r²SCAN single point (76 atoms, 15 k-points): 15 s on 16 vCPUs (AMD EPYC).", "Our DFT code, HSE06 single point with band energies (76 atoms, 6 k-points, bands at 1 k-point): 6.0 min on 32 vCPUs (Intel Xeon).", "Our DFT code, r²SCAN single point with band energies (76 atoms, 24 k-points, bands at 4 k-points): 31 s on 16 vCPUs (AMD EPYC).", "Our DFT code, r²SCAN DFPT Γ-point phonons, permittivity and Born charges with their ground state (76 atoms, 15 k-points, further k-points of its own for the field's response): 10 min on 16 vCPUs (AMD EPYC).", "pydefect, finite-size charge corrections, 22 runs: 2 to 5 s each on 4 vCPUs, summing to 72 s.", "Its runs, timed or not, include those on the perfect crystal, and the semilocal search for the defect's structures."]}}